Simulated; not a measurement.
{"film": "amorphous La₂O₃", "guest": "Hf", "charge": "+4", "method": "Plane-wave PAW DFT in our DFT code, at Γ, in fixed periodic cells with one added atom of the guest. Many starts were proposed by a learned potential, and r²SCAN found every structure here, with a cutoff of 330 eV, coarse grids and a held total spin. Energies are single points at those structures, with a free spin and the program's search for lower electronic states, in r²SCAN, r²SCAN+rVV10 and PBEsol at 570 eV, and in HSE06 and DD-PBE0 at 510 eV. (The cutoffs are smooth, and the program's warnings quote their upper ends, 10% higher.) Another method may prefer another site, spin or path than r²SCAN's. DD-PBE0 is PBE0 with 1/ε∞ of exact exchange, here 0.24. A full shell with a wide gap was tested for a magnetic state only in r²SCAN. There is no spin–orbit coupling, and no thermal or zero-point term. A cell's highest filled and lowest empty Kohn–Sham levels are given where they lie at the guest, shifted for its images, which can put them outside the gap.", "cells": "The film is modelled by 6 periodic cells, with no surface, which were chosen from 9 for a low energy and a wide gap. First the learned potential PET-MAD-S 1.6 quenched them from the melt at a median rate of about 400 K/ps, with springs to keep hot anions from pairing. r²SCAN, in an earlier build of our DFT code, then aged each by keeping whichever of over 100 local disturbances lowered it, and r²SCAN+rVV10 relaxed it to zero stress. This record uses 2 of them. Cell 2 is left out, as its film partly crystallised during the searches.", "check_against_measurements": "This film and charge haven't been checked. In the method's main check, which it missed, singly charged ions' barriers in SiO₂ and As₂Se₃ were about a quarter too low. Six looser comparisons were from 56% too low to 31% too high, and four disputed or doubtful measurements were missed by factors of 2 to 9.", "known_errors": "Cells' barriers scatter by a median 21% of their mean. A missed chain leaves a barrier too high, and a missed site too low. Searched twice as hard from another seed, 11 barriers under 2.8 eV moved by a mean of 7% (37% at worst). Higher ones are usually too high: 11 moved by a mean of 12% (39% at worst), mostly downwards. The RPA, at r²SCAN's structures, differed from 113 full shells' barriers by a mean of 4%, and VASP's r²SCAN from 14 barriers by 1%. In cells four times as large, 9 barriers at charge +1 moved by a mean of 1.4%, and 3 other saddles weren't found again. Real films have rarer and deeper traps, and other defects, than a few small cells do.", "film_alone": {"atoms_in_a_cell": {"La": 42, "O": 63}, "density_g_per_cm3": 6.2, "r²SCAN_permittivity_at_Γ_as_a_median_of_three_cells": {"static": 26.45, "optical": 4.24}, "gap_at_Γ_eV": {"r²SCAN": 3.77, "r²SCAN+rVV10": 3.68, "PBEsol": 3.3, "HSE06": 4.79, "DD-PBE0": 5.44}}, "definitions": "A cell's barrier is the highest top on the lowest chain of hops found that takes the guest from its lowest site to a site at least 10 Å away, and counts from the lowest site. The search, in r²SCAN, pulled the guest from the low sites in many directions, ran elastic bands between some of them, converged the saddles that mattered, and relaxed to both sides of each. The other methods were run only at the first site and r²SCAN's one or two highest tops, so they can miss their own highest. It's that atom's own barrier, with no field and no other defect. The charge is the whole cell's, and the barrier has no correction for its images. The film's strain energy is that of its atoms as they stand, with the guest taken away, over the untouched film. Its lasting change compares the last site with the first, each emptied and relaxed. Two of the film's atoms count as bonded up to 0.33 Å over their covalent radii's sum, unless both are Si, Ge, B or P and they share two or more N, O or C neighbours. A bond is listed as broken or made only if their distance also changes by over 0.5 Å, and a metal's contacts with metals, Si or Ge aren't listed.", "this_charge's_mean_energy_over_the_stablest_at_mid-gap_eV": {"r²SCAN": 0.0, "HSE06": 0.0}, "methods_spread_percent_of_r²SCAN's": 13, "methods_agree_on_the_cells'_order": true, "by_cell": {"cell 1": {"search": "123 pulls and 6 bands met 159 sites and 5 converged saddles, in 12,647 force calls, of which the last 6,333 gained little or nothing.", "r²SCAN": {"lowest_site": {"film's_bonds_changed": {"broken": {"La–O": 37}, "made": {"La–O": 30}}, "neighbours_Å": "O 2.08, O 2.10, O 2.10, O 2.12, O 2.12, O 2.12", "guest's_Bader_charge_e": 2.62, "cell's_moment_μB": 0, "film's_strain_energy_eV": 8.9, "atoms_within_3.6_Å_of_the_guest_xyz": "O 1.27 1.26 -1.06; O -0.21 1.56 1.38; O 0.13 -1.31 -1.64; O -1.96 0.43 -0.68; O 1.53 -1.02 1.06; O -1.21 -1.35 1.11; La -2.25 0.34 2.39; La 3.31 0.43 0.06; La -1.86 -0.29 -2.98; La 1.66 -3.10 -0.44; La -2.78 -2.18 -0.42"}, "highest_top": {"distance_from_the_lowest_site_Å": 8.0, "film's_bonds_changed_since_then": {"broken": {"La–O": 37}, "made": {"La–O": 39}}, "neighbours_Å": "O 1.94, O 1.97, O 2.00, O 2.02, O 2.51", "guest's_Bader_charge_e": 2.49, "cell's_moment_μB": 0, "film's_strain_energy_eV": 15.26, "atoms_within_3.6_Å_of_the_guest_xyz": "O -1.26 1.47 -0.07; O 1.93 0.32 0.24; O -0.61 -1.72 -0.81; O -0.59 -0.75 1.78; O 0.09 0.74 -2.40; La -2.88 -0.86 -0.34; La 1.20 -2.81 0.81; La 1.69 2.27 -1.69; La -0.39 3.28 1.32"}, "hops": [{"top_eV": 4.25, "top_is": "the highest point of a pull or a band, as no saddle converged", "neighbours_at_the_top_Å": "O 1.98, O 1.98, O 2.06, O 2.15, O 2.21, O 2.77", "next_site_eV": 2.07, "neighbours_there_Å": "O 1.98, O 2.01, O 2.07, O 2.09, O 2.18, O 2.45", "guest_moves_Å": 1.4, "film's_largest_move_Å": 2.6, "lesser_sites_passed": 3}, {"top_eV": 6.15, "top_is": "the highest point of a pull or a band, as no saddle converged", "neighbours_at_the_top_Å": "O 1.89, O 1.97, O 1.99, O 2.23, O 2.47", "next_site_eV": 3.45, "neighbours_there_Å": "O 1.94, O 2.06, O 2.06, O 2.09, O 2.14", "guest_moves_Å": 2.6, "film's_largest_move_Å": 2.3, "lesser_sites_passed": 3}, {"top_eV": 8.39, "top_is": "the highest point of a pull or a band, as no saddle converged", "neighbours_at_the_top_Å": "O 1.94, O 1.97, O 2.00, O 2.02, O 2.51", "next_site_eV": 2.67, "neighbours_there_Å": "O 2.06, O 2.06, O 2.11, O 2.13, O 2.20, O 2.20", "guest_moves_Å": 5.3, "film's_largest_move_Å": 3.2, "lesser_sites_passed": 3}, {"top_eV": 7.95, "top_is": "the highest point of a pull or a band, as no saddle converged", "neighbours_at_the_top_Å": "O 1.97, O 1.97, O 2.01, O 2.02, O 2.13, La 3.04", "next_site_eV": 3.49, "neighbours_there_Å": "O 1.99, O 2.06, O 2.08, O 2.10, O 2.17, O 2.36", "guest_moves_Å": 1.9, "film's_largest_move_Å": 4.1, "lesser_sites_passed": 4}, {"top_eV": 7.04, "top_is": "the highest point of a pull or a band, as no saddle converged", "neighbours_at_the_top_Å": "O 1.97, O 1.98, O 2.02, O 2.05, O 2.29, O 2.69", "next_site_eV": 2.87, "neighbours_there_Å": "O 1.94, O 2.01, O 2.04, O 2.06, O 2.11", "guest_moves_Å": 1.1, "film's_largest_move_Å": 1.1}, {"top_eV": 8.38, "top_is": "the highest point of a pull or a band, as no saddle converged", "neighbours_at_the_top_Å": "O 1.94, O 1.95, O 1.97, O 1.99, O 2.98", "next_site_eV": 5.62, "neighbours_there_Å": "O 1.95, O 2.00, O 2.04, O 2.08, O 2.13", "guest_moves_Å": 3.1, "film's_largest_move_Å": 1.8}], "film's_bonds_changed_at_the_end": {"broken": {"La–O": 60}, "made": {"La–O": 70}}, "lasting_change_in_the_film_eV": 4.27}}, "cell 3": {"search": "215 pulls and 10 bands met 224 sites and 10 converged saddles, in 21,734 force calls, of which the last 6,426 gained little or nothing. It had gone on from a lower site that was found after it first ended.", "r²SCAN": {"lowest_site": {"film's_bonds_changed": {"broken": {"La–O": 22}, "made": {"La–O": 22}}, "neighbours_Å": "O 1.99, O 2.02, O 2.03, O 2.03, O 2.12", "guest's_Bader_charge_e": 2.56, "cell's_moment_μB": 0, "film's_strain_energy_eV": 10.04, "atoms_within_3.6_Å_of_the_guest_xyz": "O -0.79 -1.79 0.39; O 1.89 0.70 0.19; O -1.48 0.92 -1.04; O -0.52 1.05 1.66; O 0.68 -0.99 -1.75; La -2.51 -1.19 -1.67; O 0.10 3.33 -0.63; La 1.37 2.76 1.47; La 3.08 -1.01 -1.14; La -1.95 2.89 0.51"}, "highest_top": {"distance_from_the_lowest_site_Å": 8.6, "film's_bonds_changed_since_then": {"broken": {"La–O": 27}, "made": {"La–O": 25}}, "neighbours_Å": "O 1.92, O 1.94, O 1.94, O 1.98", "guest's_Bader_charge_e": 2.45, "cell's_moment_μB": 0, "film's_strain_energy_eV": 13.13, "atoms_within_3.6_Å_of_the_guest_xyz": "O 1.31 1.01 -0.97; O -1.83 -0.17 -0.63; O 0.51 -1.87 -0.13; O -0.52 1.17 1.51; La 2.35 1.28 1.46; La -1.68 -2.57 0.41; O 1.46 -0.61 2.69; La 2.65 -0.76 -2.14; La -3.16 1.10 1.19; O 3.55 -0.26 0.29"}, "hops": [{"top_eV": 0.9, "neighbours_at_the_top_Å": "O 2.02, O 2.04, O 2.05, O 2.13, O 2.21, O 2.56", "next_site_eV": 0.32, "neighbours_there_Å": "O 1.95, O 2.03, O 2.05, O 2.05, O 2.21", "guest_moves_Å": 1.1, "film's_largest_move_Å": 1.5, "lesser_sites_passed": 1}, {"top_eV": 2.53, "top_is": "the highest point of a pull or a band, as no saddle converged", "neighbours_at_the_top_Å": "O 2.02, O 2.02, O 2.04, O 2.10, O 2.22, O 2.71", "next_site_eV": 2.2, "neighbours_there_Å": "O 1.94, O 2.02, O 2.02, O 2.13, O 2.16", "guest_moves_Å": 3.0, "film's_largest_move_Å": 2.1, "lesser_sites_passed": 7}, {"top_eV": 3.68, "neighbours_at_the_top_Å": "O 2.00, O 2.03, O 2.03, O 2.10, O 2.37, O 2.75, O 2.96", "next_site_eV": 2.91, "neighbours_there_Å": "O 1.97, O 2.01, O 2.04, O 2.04, O 2.10", "guest_moves_Å": 2.4, "film's_largest_move_Å": 2.0, "lesser_sites_passed": 2}, {"top_eV": 5.87, "top_is": "the highest point of a pull or a band, as no saddle converged", "neighbours_at_the_top_Å": "O 1.86, O 2.04, O 2.04, O 2.06, O 2.14, O 2.68", "next_site_eV": 3.66, "neighbours_there_Å": "O 2.04, O 2.05, O 2.08, O 2.11, O 2.12, O 2.26", "guest_moves_Å": 0.9, "film's_largest_move_Å": 2.1, "lesser_sites_passed": 2}, {"top_eV": 6.64, "neighbours_at_the_top_Å": "O 1.92, O 1.94, O 1.94, O 1.98", "next_site_eV": 3.36, "neighbours_there_Å": "O 2.06, O 2.07, O 2.07, O 2.17, O 2.30, O 2.36", "guest_moves_Å": 2.6, "film's_largest_move_Å": 2.7, "lesser_sites_passed": 1}, {"top_eV": 4.03, "neighbours_at_the_top_Å": "O 1.97, O 2.00, O 2.05, O 2.06, O 2.67, O 2.85", "next_site_eV": 2.13, "neighbours_there_Å": "O 2.07, O 2.08, O 2.10, O 2.10, O 2.20, O 2.22", "guest_moves_Å": 1.4, "film's_largest_move_Å": 2.2}], "film's_bonds_changed_at_the_end": {"broken": {"La–O": 29}, "made": {"La–O": 24}}, "lasting_change_in_the_film_eV": 1.45}}}, "doubts": ["Some of these results are doubtful; see the notes after them."], "notes_on_the_results": {"doubts": ["The highest top in cell 1 is the highest point of a pull or a band, as no saddle converged, so it's rough, and more often too high than too low.", "In cell 1 the guest leaves the film damaged, so a lower way probably exists, which may be a collective one.", "In cell 3 the guest leaves the film damaged, so a lower way probably exists, which may be a collective one."]}, "run_times": ["further relaxations at one charge, in r²SCAN at the searches' cutoff, in our DFT code, 2 runs (106 atoms): 138 to 144 s each on one H100.", "a stretch of the search for hops, in r²SCAN at the searches' cutoff, in our DFT code, 6 runs (106 atoms): 386 to 1,196 s each on one H100.", "searches for saddles and their ends with a learned potential, and not DFT, 6 runs (106 atoms): 378 to 1,144 s each on one shared H100.", "single points in r²SCAN, with the search for lower states, in our DFT code, 9 runs (105 to 106 atoms): 189 to 1,386 s each on 8 vCPUs (AMD EPYC 9755).", "single points in r²SCAN, then r²SCAN+rVV10, then PBEsol, with the search for lower states, in our DFT code, 5 runs (106 atoms): 204 to 351 s each on 8 vCPUs (AMD EPYC 9755).", "single points in HSE06, then DD-PBE0, with the search for lower states, in our DFT code, 5 runs (106 atoms): 17 to 22 s each on one H100.", "relaxations of the film with the guest taken out, in r²SCAN at the searches' cutoff, in our DFT code, 3 runs (105 atoms): 807 to 1,608 s each on 4 vCPUs (AMD EPYC 9755).", "bands that could complete a lower chain, in r²SCAN at the searches' cutoff, in our DFT code (106 atoms): 37 s on one H100."]}